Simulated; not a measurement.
{"formula": "Rb3AgI2", "space_group": "I4/mmm", "property": "band gap", "method": {"name": "HSE06, without phonons or spin–orbit coupling, but for the values that name the coupling", "program": "dft", "known_error": "In our tests on 80 compounds of Cu or Ag, HSE06 missed the measured gap by 0.35 eV on average, and was usually too narrow."}, "notes": ["The change that spin–orbit coupling makes to the gap is from HSE06 made self-consistent with it.", "Coordinates of k are in the reciprocal axes of the conventional cell."], "structure": {"cell": {"a": 5.137, "c": 21.775}, "sites": [["Rb", "2a", 0, 0, 0], ["Rb", "4e", 0, 0, 0.3349], ["Ag", "2b", 0, 0, 0.5], ["I", "4e", 0, 0, 0.1671]], "relaxed_in": "r²SCAN+rVV10", "starting_structure": "a calculated one from the Alexandria database"}, "values": {"band_gap_eV": 2.19, "gap_type": "indirect", "valence_top_at": "zone-boundary point k = (0.5, 0.5, 0.5)", "conduction_bottom_at": "zone-boundary point k = (0.5, 0, 0.5)", "least_direct_gap_eV": 2.25, "least_direct_gap_at": "zone-boundary point k = (0.5, 0, 0.5)", "band_gap_with_spin_orbit_eV": 2.19, "least_direct_gap_with_spin_orbit_eV": 2.24}, "ground_state": {"method": "r²SCAN+rVV10", "program": "dft", "energy_above_hull_meV_per_atom": 102, "band_gap_eV": 2.02, "band_gap_with_spin_orbit_eV": 2.02, "magnetic_order": "none"}, "run_times": {"this_property": ["HSE06 single point with band energies, 2 runs (6 atoms): 19 s (25 k-points, bands at 2 k-points) and 22 s (75 k-points, bands at 4 k-points) on 16 vCPUs (Intel Xeon).", "HSE06+SOC single point with band energies (6 atoms, 25 k-points, bands at 2 k-points): 1.9 min on 16 vCPUs (Intel Xeon).", "Together these used 41 vCPU-minutes."]}}